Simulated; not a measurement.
{"material": "amorphous SiO₂/largely crystalline HfO₂ with an oxide layer of 75% W and 25% Pb", "family": "dipole layers between amorphous silica and largely crystalline hafnia", "design": {"dopant": "Pb", "codopant": "W", "share": 75}, "added_cations_1e14_per_cm2": {"Pb": 1.81, "W": 5.44}, "method": "Learned potentials made this structure. NEP89 quenched the two films, and PET-MAD relaxed them, and then, with every mass set to 25 u, melted the middle of the stack at 5000 K, held it at 3200 K for 4.5 ps, cooled it to 1400 K in 9 ps and then to 100 K, and relaxed it. r²SCAN at 500 eV (PAW, Γ point, dipole correction) then relaxed it for up to 12 steps, towards 0.12 eV/Å. Atoms tagged 0 stayed where the potentials put them, and those tagged 2 moved as one body. The undoped stacks' and crystalline oxides' values were calculated beforehand in the DFT code, with the same PAW files. A threshold shift is the vacuum step of a blank, which is the same stack with a layer of HfO₂, less this stack's.", "check_against_measurements": "This method missed its check: for six elements, differences between mean shifts were 0.32 V off, where 0.25 was allowed and predicting no change gives 0.44. That supports a large change's direction, and not its size. The other quantities are unchecked. No measured shift was compared for Pb. No measured shift was compared for W.", "limits": "There is no silicon channel, gate metal or fixed charge, and the layer was put at the interface by hand. The potentials have no explicit long-range electrostatics. PET-MAD's energies favour large dipoles more than r²SCAN's do, so it probably exaggerates differences between layers. The slab's free faces can set its gap. The melt's height is fixed by an assumed volume for each oxide, which the added thickness mostly repeats.", "note": "This is one small glass. Its step scatters from glass to glass by 0.6 to 1.2 V, depending on the layer, so only the mean of many is a prediction. A state's shares are as the DFT code divides it among the atoms, and another division would give other shares.", "zero_of_the_shifts": "The blank only adds HfO₂ to HfO₂, which should shift nothing, yet its vacuum step lies 0.26 ± 0.05 V from that of the stack with no layer, for an unknown cause. So the zero of these shifts is unsure by about that much, and those from the blank were mostly more negative than the measured ones.", "threshold_shift_of_all_cells_V": {"mean": -0.523, "standard_error": 0.065, "cells": 128, "mean_from_the_stack_with_no_layer": -0.258}, "r2SCAN": {"vacuum_step_hafnia_less_silica_eV": -0.588, "slab_gap_eV": 3.382, "highest_filled_state_shares": {"O": 0.95, "Si": 0.0, "Hf": 0.05, "W": 0.0, "Pb": 0.0}, "lowest_empty_state_shares": {"O": 0.4, "Si": 0.0, "Hf": 0.02, "W": 0.57, "Pb": 0.01}, "threshold_shift_V": -0.971, "largest_force_left_eV_per_angstrom": 0.103, "dopants": {"Pb": {"effective_coordination_number": 3.8, "oxygen_bond_angstrom": 2.384, "share_of_its_oxygens_on_Si": 0.14, "share_of_its_oxygens_on_Hf": 0.14}, "W": {"effective_coordination_number": 4.17, "oxygen_bond_angstrom": 1.804, "share_of_its_oxygens_on_Si": 0.19, "share_of_its_oxygens_on_Hf": 0.38}}, "Si_O_Si_bridges": 45, "oxygens_on_one_Si": 6, "O_O_bonds": 0}, "structure_from_the_learned_potentials": {"cell_angstrom": [10.5, 10.5, 30.0], "elements": "O O Si O O O O Si Si O O Si O O O Si O O Si Si Si O O Si O O O Si O O Si Si O O O O O Si Si O O O Si Si O O Si O O Si O O O O O O O O O Si O Si Si O O O O Si Si O O Si O Hf O Hf O Hf Hf O O Hf Hf O O O O Hf O O O O O O O Hf O Hf O Hf O Hf O O Hf O O Hf O O O Hf O Hf O O O O O Hf O O O Hf O O O O Hf Hf O Hf Hf Hf O O O Hf O O O O O Hf W O O W O O O O O O O O O W O W W O O O O O O W O Pb O Pb", "tags": "0111010001010011100100100000110011000100101011101110101000011010111101111122111211212222112221121111121221112222222211111211121212211212222112221111111111111111111111111111", "positions_angstrom": [[2.293, 9.936, 6.979], [7.875, 0.456, 9.737], [5.177, 7.043, 11.288], [2.502, 5.304, 10.642], [10.026, 10.475, 7.184], [5.68, 8.785, 14.666], [7.614, 9.796, 5.875], [3.198, 8.731, 6.384], [0.568, 2.601, 8.452], [1.549, 8.958, 11.755], [9.346, 1.275, 5.087], [2.843, 8.739, 12.697], [1.461, 1.271, 8.46], [9.196, 4.045, 5.218], [3.977, 1.787, 12.431], [7.064, 6.831, 9.213], [6.047, 6.762, 12.654], [6.15, 9.936, 8.031], [1.002, 10.329, 7.878], [7.434, 2.735, 12.528], [3.392, 6.002, 7.26], [3.493, 7.612, 7.537], [8.615, 1.943, 11.746], [0.441, 7.893, 5.584], [5.853, 1.203, 6.069], [0.282, 7.858, 7.226], [1.754, 5.787, 7.327], [6.083, 5.442, 6.526], [8.473, 7.62, 8.992], [5.275, 0.646, 10.434], [0.398, 6.431, 8.036], [9.341, 2.633, 6.008], [7.816, 5.881, 10.351], [3.994, 3.082, 10.184], [2.081, 8.043, 5.312], [0.166, 2.857, 6.91], [4.703, 9.292, 5.902], [3.831, 4.645, 9.887], [6.062, 10.117, 6.414], [10.09, 9.16, 5.003], [4.278, 2.304, 15.046], [6.029, 2.026, 8.53], [9.556, 4.91, 12.64], [9.2, 10.286, 5.779], [0.989, 9.343, 9.186], [1.226, 3.871, 9.133], [0.42, 9.397, 10.698], [9.614, 5.577, 7.44], [10.358, 0.389, 10.936], [4.838, 2.074, 11.148], [9.71, 2.334, 9.321], [6.267, 6.156, 7.969], [4.917, 5.58, 10.632], [4.55, 5.86, 6.059], [2.508, 7.762, 14.006], [10.116, 6.56, 5.072], [7.469, 5.895, 5.753], [5.995, 3.833, 6.53], [8.076, 2.392, 6.987], [6.342, 0.568, 9.208], [3.935, 7.947, 11.781], [9.087, 5.544, 5.864], [9.119, 1.278, 10.38], [3.85, 4.76, 8.23], [9.645, 8.464, 10.933], [9.498, 6.4, 12.066], [6.021, 7.766, 10.101], [1.001, 4.837, 10.39], [6.465, 2.39, 7.012], [7.141, 1.838, 13.83], [0.204, 6.233, 9.697], [9.106, 6.978, 10.525], [2.047, 7.168, 19.774], [8.295, 0.834, 20.796], [4.701, 0.579, 22.988], [8.193, 1.841, 24.567], [2.256, 8.863, 17.002], [1.068, 5.894, 20.851], [2.927, 3.397, 19.376], [6.439, 2.992, 24.996], [3.005, 4.871, 21.304], [1.305, 0.513, 17.36], [9.939, 4.426, 23.464], [6.459, 1.904, 21.043], [4.7, 5.829, 22.982], [9.946, 0.55, 24.941], [1.19, 0.584, 22.983], [4.695, 7.088, 24.564], [8.031, 10.024, 19.298], [7.986, 10.162, 15.897], [9.949, 8.242, 24.994], [8.196, 8.557, 23.18], [4.698, 8.556, 23.175], [6.43, 9.911, 21.309], [4.734, 2.361, 19.269], [4.694, 1.841, 24.567], [2.758, 1.984, 20.827], [4.796, 6.053, 20.952], [10.184, 1.89, 20.487], [6.261, 8.8, 19.604], [1.638, 10.076, 19.137], [1.191, 1.842, 24.565], [1.87, 2.16, 18.208], [1.19, 3.308, 23.174], [1.192, 7.092, 24.56], [4.469, 7.891, 20.381], [9.874, 4.512, 21.315], [6.465, 3.425, 19.604], [6.45, 0.551, 24.938], [4.693, 3.303, 23.172], [2.942, 5.799, 24.926], [9.946, 9.678, 23.467], [8.189, 5.834, 22.983], [2.942, 4.422, 23.461], [8.19, 3.307, 23.176], [1.184, 5.832, 22.98], [1.748, 2.491, 13.687], [4.35, 7.148, 17.882], [2.978, 9.954, 21.346], [1.193, 0.512, 20.896], [9.863, 0.472, 17.596], [2.943, 8.239, 24.992], [8.215, 4.788, 19.316], [4.624, 0.86, 20.794], [6.386, 4.642, 21.309], [6.444, 5.799, 24.94], [9.94, 7.064, 20.704], [6.443, 8.241, 24.997], [3.086, 8.599, 19.044], [6.449, 9.674, 23.469], [8.201, 0.584, 22.985], [9.788, 3.498, 19.311], [8.362, 6.001, 20.905], [6.442, 4.426, 23.466], [6.724, 7.054, 20.496], [9.941, 2.993, 24.994], [2.943, 0.55, 24.934], [8.195, 7.089, 24.568], [2.942, 2.99, 24.992], [0.911, 6.506, 15.942], [9.936, 10.049, 21.388], [1.195, 8.558, 23.17], [9.94, 5.8, 24.936], [2.946, 9.674, 23.467], [1.454, 8.061, 15.526], [6.082, 4.23, 17.548], [10.192, 4.757, 14.148], [9.594, 3.638, 15.537], [7.913, 7.19, 14.792], [7.886, 3.867, 15.629], [4.6, 4.94, 19.316], [8.08, 2.272, 19.18], [9.796, 1.966, 15.056], [10.137, 3.747, 17.239], [9.821, 8.299, 17.333], [2.173, 0.652, 15.572], [1.132, 4.454, 19.43], [3.038, 1.434, 14.085], [5.29, 6.011, 15.593], [6.233, 7.175, 14.458], [8.594, 9.494, 17.469], [0.174, 9.09, 14.926], [0.121, 4.228, 11.565], [3.231, 10.121, 13.373], [8.116, 4.194, 12.769], [4.695, 10.079, 19.161], [3.261, 4.517, 17.193], [4.722, 5.442, 17.332], [6.177, 2.906, 11.544], [6.319, 1.956, 15.946], [7.076, 8.413, 17.774], [8.931, 0.037, 13.894]]}, "structure_after_r2SCAN": {"cell_angstrom": [10.5, 10.5, 30.0], "elements": "O O Si O O O O Si Si O O Si O O O Si O O Si Si Si O O Si O O O Si O O Si Si O O O O O Si Si O O O Si Si O O Si O O Si O O O O O O O O O Si O Si Si O O O O Si Si O O Si O Hf O Hf O Hf Hf O O Hf Hf O O O O Hf O O O O O O O Hf O Hf O Hf O Hf O O Hf O O Hf O O O Hf O Hf O O O O O Hf O O O Hf O O O O Hf Hf O Hf Hf Hf O O O Hf O O O O O Hf W O O W O O O O O O O O O W O W W O O O O O O W O Pb O Pb", "tags": "0111010001010011100100100000110011000100101011101110101000011010111101111122111211212222112221121111121221112222222211111211121212211212222112221111111111111111111111111111", "positions_angstrom": [[2.293, 9.936, 6.979], [7.881, 0.469, 9.734], [5.204, 7.129, 11.227], [2.517, 5.295, 10.643], [10.026, 10.475, 7.184], [5.579, 8.626, 14.792], [7.614, 9.796, 5.875], [3.198, 8.731, 6.384], [0.568, 2.601, 8.452], [1.554, 8.947, 11.721], [9.346, 1.275, 5.087], [2.885, 8.805, 12.626], [1.461, 1.271, 8.46], [9.196, 4.045, 5.218], [4.056, 1.831, 12.448], [7.107, 6.836, 9.187], [6.043, 6.819, 12.596], [6.15, 9.936, 8.031], [1.002, 10.329, 7.878], [7.492, 2.732, 12.537], [3.392, 6.002, 7.26], [3.493, 7.612, 7.537], [8.676, 1.951, 11.75], [0.441, 7.893, 5.584], [5.853, 1.203, 6.069], [0.282, 7.858, 7.226], [1.754, 5.787, 7.327], [6.083, 5.442, 6.526], [8.528, 7.597, 8.948], [5.292, 0.656, 10.441], [0.398, 6.431, 8.036], [9.341, 2.633, 6.008], [7.84, 5.881, 10.328], [4.055, 3.117, 10.199], [2.081, 8.043, 5.312], [0.166, 2.857, 6.91], [4.703, 9.292, 5.902], [3.856, 4.67, 9.888], [6.062, 10.117, 6.414], [10.09, 9.16, 5.003], [4.401, 2.3, 15.061], [6.029, 2.026, 8.53], [9.599, 4.913, 12.638], [9.2, 10.286, 5.779], [0.995, 9.329, 9.168], [1.241, 3.869, 9.121], [0.421, 9.389, 10.678], [9.614, 5.577, 7.44], [10.376, 0.387, 10.9], [4.899, 2.098, 11.155], [9.707, 2.345, 9.312], [6.267, 6.156, 7.969], [4.915, 5.668, 10.578], [4.55, 5.86, 6.059], [2.654, 7.741, 13.883], [10.116, 6.56, 5.072], [7.469, 5.895, 5.753], [5.995, 3.833, 6.53], [8.076, 2.392, 6.987], [6.346, 0.57, 9.209], [3.992, 8.103, 11.654], [9.087, 5.544, 5.864], [9.133, 1.283, 10.376], [3.85, 4.76, 8.23], [9.639, 8.466, 10.914], [9.533, 6.394, 12.043], [6.094, 7.814, 10.054], [1.021, 4.825, 10.385], [6.465, 2.39, 7.012], [7.2, 1.825, 13.826], [0.23, 6.226, 9.69], [9.139, 6.963, 10.505], [2.186, 7.255, 19.737], [8.52, 0.83, 20.732], [4.909, 0.615, 22.939], [8.401, 1.877, 24.518], [2.353, 8.898, 16.874], [1.252, 5.948, 20.8], [3.085, 3.402, 19.378], [6.647, 3.028, 24.947], [3.209, 4.883, 21.238], [1.42, 0.507, 17.363], [10.147, 4.463, 23.416], [6.672, 1.905, 20.965], [4.908, 5.865, 22.934], [10.154, 0.587, 24.892], [1.397, 0.62, 22.935], [4.903, 7.125, 24.515], [8.222, 9.98, 19.261], [8.069, 10.116, 15.858], [10.156, 8.278, 24.945], [8.404, 8.593, 23.132], [4.906, 8.592, 23.127], [6.609, 9.939, 21.283], [4.895, 2.376, 19.249], [4.902, 1.877, 24.518], [2.949, 2.003, 20.827], [5.014, 6.028, 20.895], [10.383, 1.897, 20.46], [6.437, 8.808, 19.625], [1.869, 10.047, 19.083], [1.398, 1.878, 24.517], [1.893, 2.14, 18.315], [1.398, 3.344, 23.125], [1.4, 7.128, 24.512], [4.661, 7.808, 20.164], [10.081, 4.524, 21.265], [6.683, 3.394, 19.538], [6.657, 0.587, 24.89], [4.901, 3.339, 23.123], [3.15, 5.835, 24.877], [10.154, 9.715, 23.419], [8.396, 5.871, 22.935], [3.149, 4.458, 23.413], [8.398, 3.344, 23.127], [1.392, 5.868, 22.932], [1.892, 2.67, 13.74], [4.283, 7.003, 17.629], [3.195, 9.993, 21.334], [1.413, 0.514, 20.842], [9.994, 0.357, 17.539], [3.151, 8.275, 24.943], [8.413, 4.763, 19.256], [4.802, 0.867, 20.756], [6.582, 4.634, 21.235], [6.652, 5.835, 24.891], [10.103, 7.067, 20.64], [6.651, 8.277, 24.949], [3.275, 8.543, 18.856], [6.656, 9.71, 23.421], [8.409, 0.62, 22.936], [10.021, 3.497, 19.271], [8.549, 5.981, 20.85], [6.65, 4.462, 23.418], [6.923, 7.094, 20.567], [10.148, 3.029, 24.945], [3.151, 0.586, 24.886], [8.402, 7.125, 24.519], [3.15, 3.027, 24.943], [1.134, 6.466, 15.872], [10.15, 10.062, 21.331], [1.403, 8.595, 23.121], [10.147, 5.836, 24.887], [3.154, 9.711, 23.418], [1.602, 8.034, 15.409], [6.207, 4.137, 17.478], [10.272, 4.779, 14.12], [9.76, 3.591, 15.492], [7.893, 7.14, 14.771], [8.054, 3.789, 15.625], [4.771, 4.976, 19.221], [8.304, 2.251, 19.114], [9.943, 1.92, 14.99], [10.333, 3.708, 17.179], [9.853, 8.172, 17.246], [2.225, 0.73, 15.55], [1.326, 4.519, 19.376], [3.11, 1.518, 14.1], [5.346, 5.773, 15.461], [6.216, 7.077, 14.431], [8.688, 9.413, 17.419], [0.26, 8.972, 14.793], [0.138, 4.211, 11.548], [3.183, 10.195, 13.329], [8.159, 4.197, 12.78], [4.86, 10.065, 19.13], [3.375, 4.275, 17.158], [4.785, 5.288, 17.236], [6.255, 2.904, 11.526], [6.441, 1.924, 15.973], [7.148, 8.391, 17.764], [9.032, 0.002, 13.886]]}, "run_times": ["melt and quench of 2 cells with the learned potential PET-MAD, 64 runs (172 atoms): 2,232 to 5,396 s each on 4 vCPUs (AMD EPYC, Intel Xeon).", "r²SCAN relaxation, 128 runs (172 atoms): 120 to 1,000 s each on 16 vCPUs (AMD EPYC, Intel Xeon).", "HSE06 single point, 4 runs (172 atoms): 479 to 562 s each on 16 vCPUs (AMD EPYC)."]}